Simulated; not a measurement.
{"formula": "MgB2C2", "space_group": "Cmce", "property": "point defect", "of": {"defect": "interstitial C"}, "method": {"name": "HSE06 supercell at one k-point, with the atoms held where r²SCAN left them after a search in PBEsol, and corrected for its size, with a higher spin's energy counted from its closed shell's by a second code", "program": "VASP 6.6.1, with our DFT code for the band gap and the permittivities, our DFT code for the step to the valence-band top, our DFT code for the energy of a higher spin against its closed shell, and pydefect 0.10.1 for the correction", "known_error": "This sort of defect wasn't checked systematically, but donors' levels deeper than 0.1 eV were 0.3 eV from measured ones on average, and anion vacancies' 0.5 eV. Any check of this hybrid's levels against measurement, here or in the notes, used r²SCAN's step from the supercell's highest filled level to the valence-band top. None was repeated with the hybrid's own step, which is used here. That step is calculated in our DFT code, and is taken to be the same in VASP. None of those checks against measurement had a state whose energy was counted from its closed shell's by a second code, as one is here."}, "notes": ["Charges from +4 to −2 were calculated, in a supercell of 120 atoms whose images lie 10.3 Å apart. There, at one mean-value k-point, away from Γ, VASP relaxed 25 defect structures with PBEsol, and then, with r²SCAN, the best at each charge that the defect held. A relaxation stops, often at its first step in the second functional, once it is predicted to gain under 4 meV more in the first or 8 meV in the second, and that gain is counted. One that runs out of steps may have up to 50 meV left. The size correction (after Kumagai and Oba) uses a static permittivity of 9.4 to 14.5 by axis.", "The remaining notes are on the crystal's structure and ground state.", "The gap in r²SCAN is typically 20 to 30% too narrow, by our tests."], "caution": "Some of these results are doubtful; see the notes after them.", "values": {"host_band_gap_eV": 1.89, "stable_charges": [1, 0, -1, -2], "transition_levels": [{"charges": "+1/0", "above_valence_band_eV": 0.2, "below_conduction_band_eV": 1.69}, {"charges": "0/-1", "above_valence_band_eV": 0.59, "below_conduction_band_eV": 1.31}, {"charges": "-1/-2", "above_valence_band_eV": 1.03, "below_conduction_band_eV": 0.86}]}, "structure": {"cell": {"a": 10.881, "b": 9.429, "c": 7.413}, "sites": [["Mg", "8d", 0.1523, 0, 0], ["Mg", "8f", 0, 0.221, 0.4893], ["B", "8e", 0.25, 0.0941, 0.25], ["B", "8f", 0, 0.0883, 0.2242], ["B", "16g", 0.1278, 0.1592, 0.7448], ["C", "8e", 0.25, 0.4267, 0.25], ["C", "8f", 0, 0.0795, 0.7696], ["C", "16g", 0.1245, 0.1746, 0.2238]], "relaxed_in": "r²SCAN", "starting_structure": "a calculated one from the Materials Project"}, "ground_state": {"method": "r²SCAN", "program": "our DFT code", "energy_above_hull_meV_per_atom": 0, "magnetic_order": "none"}, "notes_on_the_results": {"notes": ["VASP then ran HSE06 on five of the defect's structures and on the perfect cell, with the atoms held. Those are the states that were stable in r²SCAN or might become so, and the hybrid hasn't tested any other charge. The valence-band top is the perfect cell's highest level, moved by HSE06's own step from its k-point to the true top, and the gap of 1.9 eV is HSE06's by our DFT code. The step from the perfect cell's highest filled level to the valence-band top is 0.09 eV, by two HSE06 runs in our DFT code on r²SCAN's structures: the perfect supercell at its one k-point, and the crystal's own cell on a k-mesh. Having only one k-point shifts that level, usually downwards through the exact exchange, and counting the step from it cancels that error.", "As the Fermi level rises through the gap, the defect's charge goes from +1 to 0, then −1, then −2. (+1/0) lies 0.20 eV above the valence-band top and 1.69 eV below the conduction-band bottom. (0/−1) lies 0.59 eV above the valence-band top and 1.31 eV below the conduction-band bottom. (−1/−2) lies 1.03 eV above the valence-band top and 0.86 eV below the conduction-band bottom.", "Counting from the valence-band top, the study from r²SCAN's energies, in the same gap, has (+1/0) at 0.40 eV; (0/−1) at 0.74 eV; (−1/−2) at 1.21 eV. Not all of that study's levels are settled.", "At a charge of +1, with one unpaired electron and 56% of the atoms' spin on four C, it has 1 C at 1.40 Å. At a charge of 0, with two unpaired electrons, it has 1 C at 1.44 Å and 1 B at 1.72 Å. At a charge of −1, with one unpaired electron and 39% of the atoms' spin on two C, it has 1 C at 1.48 Å and 3 B at 1.67 to 1.75 Å. At a charge of −2, it has 1 C at 1.52 Å and 3 B at 1.66 to 1.69 Å.", "Where a closed shell's last filled and first empty orbitals lay close in energy and were at least partly localised, our DFT code relaxed it in r²SCAN both without spin and as a triplet. For the charge of 0, where they lay 0.30 eV apart, the triplet was then relaxed in VASP too, and there it lies no higher or lower than the closed shell. So the spin at 0 is unsure in r²SCAN. Our DFT code then ran HSE06 on both spins, each held at its own structure in r²SCAN. The higher spin's energy is VASP's for the closed shell plus our DFT code's difference, and its atoms' spins are our DFT code's, by Hirshfeld's partition. In HSE06 the triplet at 0 is 0.02 eV lower than the closed shell, and takes its place. That is too near for HSE06 to settle the spin. No state with opposed spins and no net moment was sought.", "At a charge of +1, HSE06 leaves a force of 0.8 eV/Å, net of any in the perfect cell, on an atom, so that state might gain up to some tenths of an eV by relaxing.", "Each charge's spin was chosen in PBEsol, unless a triplet was run as above, and at a k-point that splits degenerate levels, so a higher one may be the true one. Only its likeliest places were calculated, so a lower one may have been missed. Only the nearest neighbours are listed, so longer bonds may be left out."]}, "run_times": {"this_property": ["Our DFT code, r²SCAN single point (40 atoms, 32 k-points): 12 s on 4 vCPUs (AMD EPYC).", "Our DFT code, HSE06 single point with band energies (40 atoms, 48 k-points, bands at 3 k-points): 4.1 min on 16 vCPUs (AMD EPYC).", "Our DFT code, r²SCAN single point with band energies (40 atoms, 48 k-points, bands at 4 k-points): 7 s on 16 vCPUs (AMD EPYC).", "Our DFT code, r²SCAN DFPT Γ-point phonons, permittivity and Born charges with their ground state (40 atoms, 72 k-points, further k-points of its own for the field's response): 3.1 min on 16 vCPUs (AMD EPYC).", "pydefect, finite-size charge corrections, 27 runs: 2 to 4 s each on 4 vCPUs, summing to 72 s.", "Our DFT code, r²SCAN relaxation of a supercell's atoms, to compare its spins, 2 runs (121 atoms, 1 k-point): 1.7 min (3 steps) and 4.8 min (spin-polarised, 4 steps) on 4 vCPUs (Intel Xeon).", "Our DFT code, HSE06 single point of a supercell, to compare its spins, 2 runs (121 atoms, 1 k-point): 2.2 min and 3.3 min (spin-polarised) on 4 vCPUs (Intel Xeon).", "Our DFT code, HSE06 single point of the perfect supercell for the step to the valence-band top (120 atoms, 1 k-point): 35 s on 16 vCPUs (Intel Xeon).", "Our DFT code, HSE06 single point with band edges for the step to the valence-band top (40 atoms, 64 k-points): 70 s on 16 vCPUs (Intel Xeon).", "Its runs, timed or not, include those on the perfect crystal, and the semilocal search for the defect's structures."]}}